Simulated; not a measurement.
{"formula": "Sr3Al2O6", "space_group": "I4/mmm", "property": "Seebeck coefficient against doping and temperature", "of": {"carriers": "electrons"}, "method": {"name": "Boltzmann equation at a constant relaxation time, on HSE06's bands with spin–orbit coupling, as our own script fitted them to its levels and r²SCAN's", "program": "The DFT code and BoltzTraP2 26.3.1", "known_error": "In our only tests with gaps over 1 eV in r²SCAN, on three oxides and TiCoSb, whose gaps reach 2.2 eV, it fell short of all 14 measured coefficients, typically by a third. Our checks add no k-points between the lines that a note describes, so a value can occasionally be off by several times what they show, above all where many bands cross near an edge, as in a supercell."}, "notes": ["Each mass is that of one parabolic band with as many electrons and the same conductivity or Seebeck coefficient.", "While one sign of carrier conducts, the coefficient depends on how the relaxation time changes with energy, and not on its length. The second set of values has scattering in proportion to the density of states, which in doped crystals missed measurements by more, nearly always falling short, and sometimes had the wrong sign.", "Doping only moves the Fermi level in the static crystal's bands, which is crude at 10²¹ per cm³. Phonon drag and polarons are left out, and whether the crystal can be so doped or so heated isn't calculated.", "The remaining notes are on the crystal's structure and ground state.", "The gap in r²SCAN is typically 20 to 30% too narrow, by our tests."], "caution": "Some of these results are doubtful; see the notes after them.", "values": {"net_doping_per_cm3": [1e+18, 1e+19, 1e+20, 1e+21], "seebeck_coefficient_microvolt_per_K": {"300 K": [-436, -244, -94, -38], "600 K": [-549, -354, -181, -71], "900 K": [-624, -428, -243, -98]}, "seebeck_coefficient_with_scattering_by_density_of_states_microvolt_per_K": {"300 K": [-382, -192, -42, -32], "600 K": [-471, -275, -98, -48], "900 K": [-534, -337, -154, -64]}, "seebeck_coefficient_by_axis_microvolt_per_K": {"a": {"300 K": [-440, -248, -101, -40], "600 K": [-558, -363, -191, -74], "900 K": [-634, -437, -252, -100]}, "c": {"300 K": [-420, -226, -57, 25], "600 K": [-492, -295, -105, 35], "900 K": [-536, -338, -144, 28]}}, "conductivity_over_relaxation_time_1e18_per_ohm_m_s": {"300 K": [0.044, 0.44, 3.9, 26], "600 K": [0.038, 0.38, 3.5, 26], "900 K": [0.034, 0.33, 3.2, 25]}, "conductivity_over_relaxation_time_by_axis_1e18_per_ohm_m_s": {"a": {"300 K": [0.054, 0.54, 5.0, 39], "600 K": [0.05, 0.49, 4.7, 38], "900 K": [0.045, 0.45, 4.4, 37]}, "c": {"300 K": [0.025, 0.24, 1.7, 1.5], "600 K": [0.016, 0.16, 1.2, 1.6], "900 K": [0.01, 0.098, 0.77, 1.5]}}, "fermi_level_above_the_conduction_band_bottom_eV": {"300 K": [-0.07, 0.0, 0.11, 0.33], "600 K": [-0.19, -0.07, 0.07, 0.32], "900 K": [-0.35, -0.17, 0.02, 0.31]}, "conductivity_mass_in_electron_masses": {"300 K": [0.64, 0.64, 0.72, 1.1], "600 K": [0.73, 0.74, 0.8, 1.1], "900 K": [0.84, 0.85, 0.89, 1.1]}, "seebeck_mass_in_electron_masses": {"300 K": [0.64, 0.65, 0.72, 1.3], "600 K": [0.77, 0.78, 0.88, 1.2], "900 K": [0.92, 0.93, 0.99, 1.2]}, "highest_power_factor_over_relaxation_time_1e10_W_per_m_K2_s": {"300 K": 5.2, "600 K": 15, "900 K": 27}, "doping_at_that_power_factor_per_cm3": {"300 K": 5e+20, "600 K": 5e+20, "900 K": 5e+20}, "seebeck_coefficient_at_that_power_factor_microvolt_per_K": {"300 K": -58, "600 K": -103, "900 K": -134}, "with_a_coefficient_of_at_least_100_microvolt_per_K": {"highest_power_factor_over_relaxation_time_1e10_W_per_m_K2_s": {"300 K": 3.5}, "doping_at_that_power_factor_per_cm3": {"300 K": 7e+19}, "seebeck_coefficient_at_that_power_factor_microvolt_per_K": {"300 K": -114}}, "gap_of_these_bands_eV": 3.65}, "structure": {"cell": {"a": 3.75, "c": 20.174}, "sites": [["Sr", "2a", 0, 0, 0], ["Sr", "4e", 0, 0, 0.1826], ["Al", "4e", 0, 0, 0.396], ["O", "4e", 0, 0, 0.307], ["O", "8g", 0, 0.5, 0.0858]], "relaxed_in": "r²SCAN", "starting_structure": "a calculated one from the Alexandria database"}, "ground_state": {"method": "r²SCAN", "program": "dft", "energy_above_hull_meV_per_atom": 43, "magnetic_order": "none"}, "notes_on_the_results": {"notes": ["The bands are r²SCAN's, corrected by a fit to HSE06's own levels at 44 k-points. Near the edges the fit misses a point that is left out of it by about 1 meV, on average.", "The bands have a gap of 3.65 eV, against a gap of 2.64 eV in r²SCAN with spin–orbit coupling.", "Within 0.3 eV of their bottom, the conduction bands have minima at Γ (one valley) and at the zone-boundary point k = (0.5, 0.5, 0.5) (one valley, 0.22 eV higher). Here k is in the reciprocal axes of the conventional cell. Valleys with a barrier of under 15 meV between them count as one. Where two bands cross, the interpolation can make the crossing look like a valley.", "The sums count the calculated bands' states within 1.2 eV of the band edges, with BoltzTraP2's limit on the Fermi function's argument (fd._FD_XMAX) set to 60. For the second set, our script finds the mean squared velocity at each energy in bins of 0.005 meV, on up to eight randomly shifted k-meshes.", "BoltzTraP2 interpolated the bands from 394 k-points that symmetry leaves distinct, and misses further points near the edges by about 1 meV. The crystal's lattice planes lie up to 10.1 Å apart, so each k-point near a band edge was put on a line of 16 across the zone, at right angles to those planes. As a check, the sums were repeated with lines of half as many, and with a Fourier series that is smoother from one line to the next, each time with other random shifts. That changes the given tables of Seebeck coefficients and conductivities by 1% or less, with a coefficient's size taken as at least 86 μV/K and at most 500.", "The values without an axis are for grains of all orientations side by side. It can conduct under 5% as well along c as it does at best, so the coefficient there is of little use.", "The highest power factor is sought among the dopings of 10¹⁷ to 10²¹ per cm³ that give the coefficient the carriers' own sign, and leave the Fermi level within 0.5 eV of the gap. At 300 K its coefficient is under 100 μV/K in size, so the carriers' own conduction of heat would leave a poor thermoelectric."]}, "run_times": {"this_property": ["r²SCAN+SOC single point with band energies, 3 runs (11 atoms, 72 k-points): from 10 s (bands at 35 k-points) to 12 s (bands at 80 k-points) on 16 vCPUs (AMD EPYC), summing to 33 s.", "r²SCAN+SOC single point with band energies, 2 runs (11 atoms, 72 k-points): 8 s (bands at 4 k-points) and 11 s (bands at 10 k-points) on 4 vCPUs (AMD EPYC).", "Gaussian-process model of a hybrid's correction to the bands, 3 runs: 1 to 2 s each on 4 vCPUs (AMD EPYC), summing to 4 s.", "HSE06+SOC single point with band energies, 2 runs (11 atoms, 49 k-points, light settings): 46 s (bands at 15 k-points) and 60 s (bands at 19 k-points) on 16 vCPUs (AMD EPYC).", "r²SCAN+SOC single point with band energies, 2 runs (11 atoms, 72 k-points): 54 s (bands at 136 k-points) and 64 s (bands at 137 k-points) on 16 vCPUs (Intel Xeon).", "BoltzTraP2, band interpolation and Boltzmann transport, 3 runs (11 atoms, 5 bands): from 12 s (394 irreducible k-points) to 16 s (219 irreducible k-points) on 4 vCPUs, summing to 42 s.", "BoltzTraP2, band interpolation and search for valleys (11 atoms, 5 bands, 127 irreducible k-points): 4 s on 4 vCPUs (AMD EPYC).", "Together these used 73 vCPU-minutes."]}}